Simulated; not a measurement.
{"formula": "GdAlO3", "space_group": "R-3c", "property": "altermagnetism and spin splitting", "method": {"name": "r²SCAN", "program": "dft", "known_error": "Its classing of a given order agreed with a second analysis for all 137 antiferromagnets in our tests, so it is as sure as the calculated order and structure."}, "notes": ["In the calculated order, spins are opposed in all of the Gd–Gd pairs at 3.72 Å and in none at 5.23 Å. The real crystal's pattern can be another.", "The remaining notes are on the crystal's structure and ground state.", "The gap in r²SCAN is typically 20 to 30% too narrow, by our tests.", "r²SCAN can choose the wrong magnetic order, or give one to a crystal that really has none."], "values": {"is_altermagnet": false, "largest_spin_moment_within_a_sphere_μB": 6.87}, "measured": ["Measured on GdAlO3 (Pnma): ordered moment 6.1 μB (for Gd, below 0.83 of the Néel temperature, neutron diffraction)."], "structure": {"cell": {"a": 5.29, "c": 12.74}, "sites": [["Gd", "6a", 0, 0, 0.25], ["Al", "6b", 0, 0, 0], ["O", "18e", 0.4347, 0, 0.25]], "relaxed_in": "r²SCAN", "starting_structure": "a calculated one from the Open Quantum Materials Database"}, "ground_state": {"method": "r²SCAN", "program": "dft", "energy_above_hull_meV_per_atom": 10, "magnetic_order": "antiferromagnetic"}, "notes_on_the_results": {"notes": ["It isn't an altermagnet, since an inversion takes one spin's atoms to the other's, which makes the two spins' bands the same at every k-point. None of the orders that were searched is one.", "The remaining notes are on the crystal's structure and ground state.", "The crystal lies 10 meV per atom above another structure of this formula, a measured one (COD 2014561) in space group Pnma."]}}